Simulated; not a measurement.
{"formula": "Ag4IBrCl2", "space_group": "I-4", "property": "relaxed structure and formation energy", "method": {"name": "r²SCAN+rVV10", "program": "dft"}, "notes": ["A learned potential took the relaxation's first steps, and DFT finished it. No distortion of lower symmetry was looked for, except any that an order of spins or orbitals brings, so the crystal may be unstable against one.", "The values with spin–orbit coupling rest on a further run, with no atom moved. All the others leave it out.", "The hull is built from a list of measured and predicted phases of these elements, in the same method. Most of those were relaxed by a learned potential and then loosely by DFT, which in a few left the potential's cell as it was.", "In our tests the cohesive energies of 22 transition metals missed by 0.4 eV per atom on average, and a compound carries its elements' errors in proportion.", "A label such as Cl1 counts that element's sites, in the structure's order.", "Our list of phases has no other structure of this formula, so none was compared.", "r²SCAN+rVV10 puts Cu's and Ag's filled d levels too high, so such a compound's gap is typically 1 to 2 eV too narrow, and can close."], "structure": {"cell": {"a": 6.012, "c": 12.779}, "sites": [["Ag", "8g", 0.2253, 0.2419, 0.6284], ["I", "2a", 0, 0, 0], ["Br", "2c", 0, 0.5, 0.25], ["Cl", "2b", 0, 0, 0.5], ["Cl", "2d", 0, 0.5, 0.75]], "relaxed_in": "r²SCAN+rVV10", "before_relaxation": {"source": "a calculated one from the Open Quantum Materials Database", "space_group": "I-4", "cell": {"a": 6.245, "c": 12.592}, "sites": [["Ag", "8g", 0.2311, 0.2443, 0.6275], ["I", "2a", 0, 0, 0], ["Br", "2c", 0, 0.5, 0.25], ["Cl", "2b", 0, 0, 0.5], ["Cl", "2d", 0, 0.5, 0.75]]}}, "values": {"formation_energy_eV_per_atom": -0.441, "energy_above_hull_meV_per_atom": 71, "cohesive_energy_eV_per_atom": 2.72, "band_gap_eV": 1.53, "gap_is_direct": true, "least_direct_gap_eV": 1.53, "density_g_per_cm3": 5.1, "volume_Å3_per_atom": 28.87, "magnetic_order": "none", "formation_energy_with_spin_orbit_eV_per_atom": -0.434, "band_gap_with_spin_orbit_eV": 1.46, "least_direct_gap_with_spin_orbit_eV": 1.46, "dimensions_of_bonding": 3, "is_polar": false, "nearest_neighbours_Å": {"Ag–Cl": 2.58, "Ag–Br": 2.69, "Ag–I": 2.8}, "neighbours": {"Ag": "2 Cl at 2.58 Å, 1 Br at 2.69 Å and 1 I at 2.80 Å [AgCl₂BrI tetrahedron, angles 104 to 117°]", "I": "4 Ag at 2.80 Å", "Br": "4 Ag at 2.69 Å", "Cl1": "4 Ag at 2.58 Å", "Cl2": "4 Ag at 2.58 Å"}, "shortest_distances_of_other_pairs_Å": {"Ag–Ag": 3.97}, "lowest_mixture_of_other_formulas": [{"formula": "AgCl", "space_group": "Fm-3m", "share_of_atoms": 0.5, "formation_energy_eV_per_atom": -0.673, "structure_is_from": "the Materials Project"}, {"formula": "AgBr", "space_group": "Fm-3m", "share_of_atoms": 0.25, "formation_energy_eV_per_atom": -0.436, "structure_is_from": "the Materials Project"}, {"formula": "AgI", "space_group": "P6_3mc", "share_of_atoms": 0.25, "formation_energy_eV_per_atom": -0.269, "structure_is_from": "the Materials Project"}], "energy_above_that_mixture_meV_per_atom": 71}, "notes_on_the_results": {"notes": ["Through its 1 I, 1 Br and 2 Cl, Ag shares corners with 12 Ag (Ag–Cl/Br/I–Ag 101 to 114°).", "The formation energy is relative to fcc Ag, solid I₂, solid Br₂ and Cl₂ molecules.", "No moments survive from a start with parallel spins.", "The band gap is direct, at Γ."], "on_the_method": {"known_error": "On compounds with a large volume per atom in our tests, it missed measured formation enthalpies by 0.06 eV per atom and volumes by 1.7% on average. Its competing phases and elements may have used any of our builds. Put on one zero, their energies agreed within 0.13 meV per atom in nine of ten, but about one magnetic run in fifty ended in another state."}}, "run_times": {"relaxation_and_ground_state": ["The learned potential PET-MAD, first guess at the structure, which DFT may not use (8 atoms): 11 s on 4 vCPUs (Intel Xeon).", "r²SCAN+rVV10 single point, 3 runs (8 atoms): from 14 s (32 k-points) to 16 s (144 k-points) on 4 vCPUs (Intel Xeon), summing to 46 s.", "r²SCAN+rVV10 relaxation (8 atoms, 36 k-points, 7 steps): 21 s on 4 vCPUs (Intel Xeon).", "r²SCAN+rVV10 single point with band energies, 2 runs (8 atoms, 36 k-points): 9 s (bands at 3 k-points) and 24 s (bands at 62 k-points) on 4 vCPUs (Intel Xeon).", "r²SCAN+rVV10+SOC single point with band energies (8 atoms, 32 k-points, bands at 9 k-points): 6 s on 16 vCPUs (AMD EPYC).", "Together these used 9.0 vCPU-minutes."]}}